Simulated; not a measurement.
{"formula": "SrCa2Ag9", "space_group": "R-3m", "property": "plasma frequency and Fermi velocity", "method": {"name": "r²SCAN", "program": "The DFT code and BoltzTraP2 26.3.1", "known_error": "In our tests on 28 metals, its plasma frequencies missed the measured ones by 13% in the median and were mostly too high, most of all in the magnets Fe and FeSn, at 1.7 and 2.6 times the measured."}, "notes": ["BoltzTraP2 interpolated the bands from 4336 irreducible k-points. The sums over the Fermi surface are at 300 K, without spin–orbit coupling. The plasma frequency is Drude's, unscreened. All electrons are taken to have one mean free path λ, which isn't calculated. Correlations that make electrons heavier are left out."], "values": {"plasma_frequency_eV": 4.32, "rms_fermi_velocity_1e5_m_per_s": 6.62, "resistivity_times_mean_free_path_1e-16_ohm_m2": 19.1, "lowest_plasma_frequency_eV": 4.13, "highest_plasma_frequency_eV": 4.67, "resistivity_times_mean_free_path_along_best_axis_1e-16_ohm_m2": 17.6, "resistivity_times_mean_free_path_along_worst_axis_1e-16_ohm_m2": 20.0}, "structure": {"cell": {"a": 5.71, "c": 27.705}, "sites": [["Sr", "3a", 0, 0, 0], ["Ca", "6c", 0, 0, 0.1429], ["Ag", "3b", 0, 0, 0.5], ["Ag", "6c", 0, 0, 0.333], ["Ag", "18h", 0.1656, 0.8344, 0.249]], "relaxed_in": "r²SCAN", "starting_structure": "a calculated one from the Alexandria database"}, "ground_state": {"method": "r²SCAN", "program": "dft", "energy_above_hull_meV_per_atom": 6, "magnetic_order": "none"}, "notes_on_the_results": {"notes": ["The plasma frequency is 4.13 eV in the ab plane and 4.67 along c, with a root mean square of 4.32. On their own k-mesh, these sums have 0.35 states per eV and atom at the Fermi level.", "The resistivity times λ is 20.0 × 10⁻¹⁶ Ω m² in the ab plane and 17.6 along c, with a harmonic mean of 19.1."]}, "run_times": {"this_property": ["r²SCAN single point with band energies (12 atoms, 196 k-points, bands at 35 k-points): 36 s on 4 vCPUs (Intel Xeon).", "r²SCAN single point with band energies, 17 runs (12 atoms, 196 k-points): from 15 s (bands at 505 k-points) to 51 s (bands at 320 k-points) on 16 vCPUs, summing to 7.6 min.", "BoltzTraP2, band interpolation and Boltzmann transport, 5 runs (12 atoms): from 6 s (7 bands, 35 irreducible k-points) to 21 s (8 bands, 1,513 irreducible k-points) on 4 vCPUs (Intel Xeon), summing to 55 s.", "BoltzTraP2, band interpolation and Boltzmann transport (12 atoms, 8 bands, 4,336 irreducible k-points): 67 s on 32 vCPUs (AMD EPYC).", "Together these used 2.7 vCPU-hours."]}}